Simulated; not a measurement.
{"material": "an amorphous solid of 63.4% SiO₂, 36.6% SrO by moles", "nominal_atomic_percent": {"O": 62.03, "Si": 24.07, "Sr": 13.9}, "how_its_cells_were_made": "The learned potential PET-MAD-S 1.6 cooled 6 melts of about 100 atoms (starting temperature 3900 to 4300 K) at 87 to 94 K/ps, with its pressure corrected to DFT's, to 45% of their starting temperature, and then to 300 K in a few ps. VASP, in r²SCAN+rVV10 without spin, then relaxed each glass's atoms and volume at 0 K. Springs kept the hot anions from pairing. So fast a quench leaves more disorder than a real glass has, and the composition may really crystallise or unmix.", "cell": "Number 2 of 6. One cell's values scatter about the glass's.", "atoms_in_the_cell": {"O": 62, "Si": 24, "Sr": 14}, "structure": {"method": "A learned potential's quench, last relaxed in r²SCAN+rVV10 by our DFT code.", "cubic_cell_side_angstrom": 11.385, "positions_angstrom": {"O": [[4.67, 5.69, 9.43], [2.55, 1.36, 4.44], [10.03, 2.87, 3.58], [10.07, 2.51, 7.7], [5.28, 0.67, 7.67], [8.5, 7.79, 11.32], [3.37, 5.9, 2.94], [7.26, 8.99, 4.6], [0.59, 10.38, 5.55], [0.75, 1.83, 8.87], [4.08, 10.48, 5.81], [1.08, 6.95, 1.99], [9.62, 8.42, 8.94], [8.64, 4.99, 5.1], [9.35, 0.78, 1.67], [3.82, 3.46, 3.61], [11.02, 6.02, 6.0], [0.21, 0.26, 3.03], [6.43, 11.35, 5.48], [7.06, 7.61, 9.14], [0.7, 4.33, 7.97], [5.26, 7.07, 7.27], [1.15, 3.6, 3.97], [10.58, 11.32, 7.48], [3.48, 2.09, 9.01], [9.52, 9.42, 6.1], [10.47, 3.69, 10.04], [0.2, 1.13, 0.55], [5.23, 4.49, 1.54], [2.23, 0.14, 10.27], [2.0, 7.52, 4.54], [0.8, 7.71, 10.77], [0.43, 9.0, 7.72], [6.12, 9.54, 7.43], [1.91, 2.74, 10.94], [7.74, 7.52, 6.63], [7.32, 7.59, 2.36], [6.02, 2.54, 9.61], [8.5, 4.34, 0.38], [10.82, 10.02, 1.04], [10.75, 5.8, 0.34], [9.12, 5.91, 9.63], [4.85, 7.79, 0.6], [9.13, 0.7, 9.54], [2.13, 5.51, 0.0], [2.3, 2.18, 1.96], [5.44, 9.57, 2.62], [4.89, 0.28, 10.25], [6.94, 1.35, 2.33], [6.88, 2.47, 5.1], [3.71, 10.16, 0.57], [0.2, 3.63, 1.55], [5.79, 5.12, 4.02], [8.27, 0.99, 6.93], [3.53, 9.55, 9.24], [2.71, 6.68, 7.88], [10.63, 5.42, 3.39], [4.18, 4.71, 6.89], [7.96, 10.17, 2.46], [8.63, 0.6, 4.3], [9.39, 7.43, 4.46], [3.08, 8.53, 2.43]], "Si": [[4.36, 8.97, 1.52], [6.54, 7.99, 7.65], [9.47, 1.0, 8.03], [4.62, 4.83, 3.0], [9.69, 4.91, 10.84], [5.41, 10.79, 6.64], [0.9, 6.43, 0.39], [5.02, 1.43, 9.07], [2.42, 2.64, 3.52], [6.95, 8.98, 2.99], [11.11, 3.9, 3.1], [11.22, 3.21, 8.64], [2.36, 7.16, 3.03], [2.09, 1.66, 9.71], [3.63, 10.64, 10.39], [8.17, 0.38, 2.71], [9.92, 5.9, 4.87], [8.49, 8.36, 5.44], [1.07, 2.43, 0.91], [8.61, 7.54, 9.76], [7.6, 1.1, 5.5], [10.87, 0.1, 1.63], [4.18, 5.93, 7.91], [10.97, 9.91, 6.7]], "Sr": [[1.92, 5.19, 5.92], [11.1, 1.31, 5.12], [2.07, 10.36, 3.83], [7.78, 3.86, 3.11], [4.02, 3.99, 10.9], [11.33, 6.7, 8.35], [11.1, 10.01, 10.0], [9.83, 7.94, 1.87], [5.02, 1.17, 3.91], [2.67, 8.86, 6.86], [6.56, 4.71, 6.22], [7.89, 1.95, 11.12], [6.63, 6.33, 0.41], [3.2, 7.45, 10.27]]}}, "density": {"method": "The volume that VASP's r²SCAN+rVV10 gave after the learned potential's quench.", "known_error": "It was 4% from the measured density (root mean square) in 45 oxide glasses and dense films.", "g_per_cm3": 3.25}, "thermal_conductivity": {"method": "Calculated by the harmonic theory of Allen and Feldman, in r²SCAN+rVV10 without spin, by our plane-wave PAW DFT code. That relaxed the cell's atoms again at its volume, to 0.003 eV/Å, and found its force constants by perturbation theory, at 500 eV and Γ. They were interpolated to 4×4×4 wavevectors, with the long-ranged forces of the Born charges. A mode's diffusivity sums its couplings to the others by the heat flux, and we gave that sum's delta function a Gaussian's standard deviation of 1.3 meV, which is four spacings of the lower half of the modes. The modes have Bose–Einstein statistics, and the structure is frozen at every temperature. Anharmonicity, the long free paths of sound waves, any electrons' heat and a film's interfaces are left out.", "known_error": "It usually reads low, and it failed its check on films. For about 55 bulk oxide glasses at room temperature, it gave a median 0.8 of the measured value, and 0.65 to 1.1 for eight in ten. About a quarter of those were measured as diffusivities, which we multiplied by our own heat capacities. For 19 oxide and nitride films the median was 0.8 too, but that range was 0.5 to 1.6, and it predicted the changes between one laboratory's films no better than assuming none. In–Zn and In–Ga–Zn oxides read 0.45 to 0.75, and no oxide of Hf or Zr could be checked. Other temperatures are nearly unchecked, and the cold values can be much lower still, as Si₃N₄'s was at 100 K.", "at_300_k_w_per_m_k": 0.645, "along_x_y_and_z_at_300_k_w_per_m_k": [0.706, 0.655, 0.573], "by_temperature_w_per_m_k": {"100 K": 0.372, "150 K": 0.48, "200 K": 0.553, "250 K": 0.605, "300 K": 0.645, "400 K": 0.699, "500 K": 0.734, "600 K": 0.757}}, "dielectric_response": {"method": "Perturbation theory in r²SCAN+rVV10 by our DFT code, on a shifted 2×2×2 mesh, with the ions' part from the harmonic modes at Γ. One soft mode can dominate that part in a cell.", "known_error": "These weren't themselves checked against measurements. In 356 oxide cells both constants were a median 2% above those of a method in VASP, whose static constant erred by about 25% against measured oxides. That one was 1.6 to 1.8 times too high for five of nine films with much La or Zr, and only 0.4 to 0.6 of the four highest measured constants, those of Nb₂O₅, SrTa₂O₆, LaLuO₃ and a bismuth borate.", "electronic_dielectric_constant": 2.55, "static_dielectric_constant": 7.48, "mean_born_charges_e": {"O": -1.75, "Si": 3.11, "Sr": 2.42}}, "run_times": ["r²SCAN+rVV10 relaxation, perturbation theory with a field and Allen–Feldman sums in our DFT code (100 atoms): 459 s on 16 vCPUs (AMD EPYC)."]}